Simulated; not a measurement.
{"film": "amorphous Sn–Zn oxide (Sn:Zn = 2:1)", "defect": "one added H", "series": "Added H atoms in amorphous Sn–Zn oxide (Sn:Zn = 2:1), from site to site", "method": "Plane-wave PAW DFT in our DFT code, at the one k-point (¼, ¼, ¼) and at the film's own fixed lattice. r²SCAN found the structures, with the middle of a smooth cutoff at 330 eV in the searches and then at 540 eV. HSE06, DD-PBE0 and HISS are single points at those structures, at 510 eV. DD-PBE0 has 1/ε∞ = 0.261 of exact exchange, by the film's calculated ε∞, and HISS is a double range-separated hybrid. An even number of electrons was relaxed without spin, and then tested for a lower magnetic state in r²SCAN, but in the hybrids only at saddles with a narrow gap. \"HSE06, relaxed\" is no single point, but has each structure converged again in HSE06. At each charge DFT relaxed starting structures about the site, and for a full shell that stayed there a learned potential proposed more. The lowest form at the site was taken, which needn't be the lowest in the cell. Where hops were searched, it then settled, step by step, into any lower minimum that it reaches with its electrons kept, either over less than 0.2 eV or, if that minimum is no hop away, by a way no higher than its lowest hop. Values are for the settled form unless they say otherwise. H was searched throughout one sphere, of radius 3.5 Å about an O, so its forms lie at different places. At +1 it's a hydroxyl. At −1 it was searched as H⁻ on metal, and separately as a hydroxyl beside two electrons that metals trap within 4.2 Å of the H, and a level takes the lower of those in each method unless it says otherwise. That second search mostly began by drawing two metals together as the O between them made way, or by making room for a lone pair on any Sn, Sb or Ge. It had no learned potential, hops or settling, so how fast its form arises is unknown, and charge 0 wasn't started from it. A hop moves an O or H by over 1.5 Å to another site, or changes what an H is bonded to. It keeps any trapped electrons at every minimum and saddle on its way, and in r²SCAN has a barrier back of at least 0.15 eV. Its barrier is r²SCAN's highest saddle over the start, with no zero-point energy or correction for images. Where it has several, those within 0.1 eV of that one were tested too, and some lower ones, as where its prefactor is large. Its rate adds the waiting time over any of them that lengthens the wait by a quarter or more in some method. An untested one may still be the slowest. A rate is along that one way, and counts no time in any minimum but the start. A hop's end may fall further. A single hop may be undone, so these aren't the activation energies of diffusion. Climbing-image nudged elastic bands (NEBs) ran towards the likeliest neighbouring minima. A saddle was sought at each hump, and any that converged was relaxed down both sides, until saddles, or NEBs with no hump, joined the two ends, or a few rounds had run. The lowest hops found are given, with each sort of end in turn. Rates are from harmonic transition-state theory with quantum modes and no thermal expansion, times Skodje and Truhlar's tunnelling factor for a parabolic barrier. A prefactor is one saddle's rate divided by exp(−barrier/kT), so it includes the zero-point energy, which the barrier leaves out. Every method's rate has r²SCAN's prefactor, in which any other mode within 15 cm⁻¹ of zero counts as 15. The modes are the whole cell's, at the lower cutoff. Structures and charges are r²SCAN's. A metal counts as bonded to O and to H within 2.6 and 2.35 Å for Sn and 2.5 and 2.25 Å for Zn. A bond to O is broken or made if it passes that by 0.15 Å on both sides. Coordinates are in Å from the O, the vacant site, the H or the middle of two H.", "film's_making": "The film is modelled by 6 cubic and periodic cells of 152 atoms, with no surface and no hydrogen of their own. They're fully oxidised (Sn at +4, Zn at +2), so no cation dopes them, and they have no carriers. A learned potential cooled each from a melt, at 30 K/ps from 1,900 to 700 K, at no pressure. Its cations began mixed at random, and cells so small can't show whether they would separate. r²SCAN relaxed the cells to zero pressure, though a cube keeps a shear stress, mostly of 1 to 2 GPa, and aged them: it put a vacancy (neutral, and +2) or a proton at each O, or a hydride beside each metal atom, relaxed, undid that and relaxed again, and kept forms that were over 0.04 eV lower with no O–O or metal–metal bond. A wider search can still find lower ones. A sputtered or ALD film isn't made so, and its structure may differ.", "known_errors": "A random sample of defects was repeated, across some tens of amorphous oxides of In or Sn with various other cations. At the same structures, 55 r²SCAN barriers differed in VASP by 0.04 eV (root mean square; 5% of their mean). Against the RPA at the same structures, 227 barriers differed by 14% of their mean in r²SCAN, 8% in HSE06, 7% in DD-PBE0 and 18% in HISS (root mean squares). On average r²SCAN's were 7% lower, and HISS's 7% higher. The following tests are of the same methods in amorphous In–Ga–Zn oxides, and not in this film. At 34 sites r²SCAN's search was repeated with twice the effort and another seed. Of their 50 lowest barriers, 37 stayed within 0.05 eV. The rest moved by a median of 24%, and three several-fold, mostly as the defect began in another form. At the full cutoff and with opposite finite differences, 12 hops' r²SCAN prefactors moved by 0.08 of a decade (root mean square; 20%), but the harmonic approximation itself wasn't tested. Converged again in cells eight times as large, in r²SCAN at the lower cutoff, 61 barriers moved by 0.10 eV (root mean square; 12% of their mean), and most where the defect rearranges the film widely. Nine more had saddles whose filled level lay over r²SCAN's conduction edge or within 0.3 eV of it, and at least four of those ionised. Even with their electrons kept at the defect, the nine fell by 25% on average (17% in HSE06 at those structures), and two by over 75%. ", "lab_check": "Nothing that this method gives for defects in this film has been checked against measurements. Against six measured amorphous oxides with Sn or Mg, HSE06's gaps were on average 31% too narrow, and HISS's and DD-PBE0's 12 and 15% off (root mean squares). What follows is of the same method in oxides of In, Ga and Zn alone. We found no measurement of single hops in a film, or of H⁻'s, so only H⁺'s long-range diffusion was tested. For H⁺ in crystalline In₂O₃, HSE06's diffusivity at 450 °C was 6 times the measured one, within our bar of 30 times, but its activation energy was 44% (0.21 eV) too high, which misses our bar of 25%. In amorphous InGaZnO₄, HSE06's diffusivity (a geometric mean of eight cells) was off from four measured ones by a factor of 12 (from the logarithms' root mean square), within the bar of 30, being about 12 times too low at 100 °C and 19 times too high at 400. Its activation energy was 54% (0.44 eV) over the slope through those four, which misses the bar of 25%, and the other methods' were 46 to 68% over. The search was widened after the first comparison, in which HSE06 had a factor of 14 and 61%. The four are from one study, by way of a later paper's figure, of films rich in H whose ratio we took to be 1:1:1, and don't lie on one line: deuterium's slope up to 200 °C is 0.89 eV, and H's from 300 °C is 1.29. In crystalline ZnO, where we set no bar as measured slopes disagree, HSE06's diffusivity at 300 °C was about 85 times two measured ones, which traps may lower. Models of films' anneals and transistors' drift that were built on like calculations have missed their tests against measurements.", "cell": {"atoms": "Sn38 Zn19 O95", "side_Å": 12.52, "film's_density_g/cm³": 6.33}, "site": "cell 2, site 127, an O that was chosen at random, apart from its cell's others", "charges": [{"charge": "+1", "start": {"hydrogen_is": "a hydroxyl", "hydrogen": [{"nearest_O_Å": 0.984, "next_O_Å": 1.76, "between_those_O_Å": 2.72, "nearest_O's_metals": "Sn at 2.05 Å (6 O), Sn at 2.16 Å (6 O)", "Bader_charge_e": 0.62}]}, "search": "30 relaxations at neighbouring places, 52 NEBs and 63 saddles", "hops": [{"hop": "the proton moves to another O", "saddles_on_the_way": 2, "H_moves_Å": [2.11], "film's_change": {"furthest_move": "Zn by 3.17 Å", "move_over_0.5_Å": "5 Zn, 2 Sn and 3 O", "bonds_broken": "3 Sn–O and 7 Zn–O", "bonds_made": "4 Sn–O and 9 Zn–O"}, "saddle": {"its_unstable_mode_moves_most": "H", "hydrogen": [{"nearest_O_Å": 0.969, "next_O_Å": 1.95, "between_those_O_Å": 2.6, "nearest_O's_metals": "Sn at 2.06 Å (6 O), Sn at 2.11 Å (6 O)", "Bader_charge_e": 0.61}], "atoms_within_3.5_Å_of_the_moving_H_xyz": "H 0.00 0.00 0.00; O 0.84 -0.30 -0.37; O -0.78 -0.84 1.58; Zn -1.99 -0.70 0.07; O -1.81 1.10 -0.28; Sn 2.22 0.99 0.47; O 1.29 0.79 2.29; Sn 1.27 -0.33 -2.44; O -0.48 -1.31 -2.62; O 0.01 1.45 -2.65; Sn -0.75 0.68 2.90; O -1.71 -2.56 -0.08; O 1.44 2.75 0.09; Sn -0.24 -2.78 1.72; O 2.54 1.11 -1.76; Zn -0.34 -2.96 -1.46; O -0.95 2.49 1.99; O 0.89 -3.25 0.04", "imaginary_wavenumber_cm⁻¹": 493}, "end": {"hydrogen_is": "a hydroxyl", "hydrogen": [{"nearest_O_Å": 0.995, "next_O_Å": 1.56, "between_those_O_Å": 2.47, "nearest_O's_metals": "Sn at 2.09 Å (6 O), Sn at 2.09 Å (6 O), Zn at 2.23 Å (5 O)", "Bader_charge_e": 0.62}]}, "end_over_the_start_eV": {"r²SCAN": 0.58, "HSE06": 0.57, "DD-PBE0": 0.56, "HISS": 0.63, "HSE06, relaxed": 0.59}, "barrier_eV": {"r²SCAN": 1.02, "HSE06": 1.05, "DD-PBE0": 1.04, "HISS": 1.09, "HSE06, relaxed": 1.07}, "barrier's_range_across_methods": {"eV": 0.07, "percent_of_their_mean": 7}, "zero-point_change_eV": -0.03, "other_saddles_that_slow_it": [{"over_r²SCAN's_highest_eV": {"r²SCAN": -0.12, "HSE06": -0.1, "DD-PBE0": -0.1, "HISS": -0.09}, "imaginary_wavenumber_cm⁻¹": 34, "zero-point_change_eV": -0.01, "prefactor_THz": {"100 °C": 11.0, "250 °C": 11.0, "400 °C": 11.0}}], "rates": {"100 °C": {"prefactor_THz": 70.0, "log10_of_the_rate_per_second": {"r²SCAN": 0.0, "HSE06": -0.4, "DD-PBE0": -0.4, "HISS": -1.0, "HSE06, relaxed": -0.7}, "range_in_decades": 1.0, "H's_rate_over_D's": 1.4}, "250 °C": {"prefactor_THz": 66.0, "log10_of_the_rate_per_second": {"r²SCAN": 3.9, "HSE06": 3.5, "DD-PBE0": 3.5, "HISS": 3.1, "HSE06, relaxed": 3.3}, "range_in_decades": 0.8, "H's_rate_over_D's": 1.2}, "400 °C": {"prefactor_THz": 66.0, "log10_of_the_rate_per_second": {"r²SCAN": 5.9, "HSE06": 5.6, "DD-PBE0": 5.7, "HISS": 5.3, "HSE06, relaxed": 5.5}, "range_in_decades": 0.6, "H's_rate_over_D's": 1.2}}, "notes": ["Its rates, and H's over D's (in r²SCAN), count the other saddle given too, while the barrier and the prefactor beside them are those of r²SCAN's highest alone. A height over it is from single points at both saddles, as the search left them, with spin tested only at a narrow gap. Relaxed HSE06 takes HSE06's."]}, {"hop": "the proton moves to another O", "saddles_on_the_way": 3, "H_moves_Å": [1.75], "film's_change": {"furthest_move": "Zn by 3.05 Å", "move_over_0.5_Å": "5 Zn, 2 Sn and 5 O", "bonds_broken": "3 Sn–O and 7 Zn–O", "bonds_made": "4 Sn–O and 7 Zn–O"}, "saddle": {"its_unstable_mode_moves_most": "H", "hydrogen": [{"nearest_O_Å": 1.224, "next_O_Å": 1.23, "between_those_O_Å": 2.41, "nearest_O's_metals": "Zn at 1.91 Å (4 O), Sn at 2.07 Å (6 O), Sn at 2.40 Å (6 O)", "Bader_charge_e": 0.61}], "atoms_within_3.5_Å_of_the_moving_H_xyz": "H 0.00 0.00 0.00; O -1.18 0.33 0.02; O 0.96 -0.78 -0.04; Zn -1.18 -1.57 0.27; O 0.42 0.70 -2.31; Sn 2.53 0.18 0.85; Sn -1.44 1.73 -1.49; O -0.47 -1.71 2.07; Sn 1.62 -1.11 -1.98; O 1.90 2.03 0.50; O -0.51 1.66 2.36; O -0.12 -2.13 -2.17; O 1.67 -0.03 2.71; Sn 1.88 2.13 -1.58; O 2.93 0.32 -1.36; O 0.17 3.07 -1.15; Sn -2.41 1.55 1.67; Sn -0.36 -0.15 3.30", "imaginary_wavenumber_cm⁻¹": 959}, "end": {"hydrogen_is": "a hydroxyl", "hydrogen": [{"nearest_O_Å": 0.983, "next_O_Å": 2.06, "between_those_O_Å": 3.01, "nearest_O's_metals": "Sn at 2.03 Å (6 O), Zn at 2.20 Å (5 O), Sn at 2.25 Å (6 O)", "Bader_charge_e": 0.61}]}, "end_over_the_start_eV": {"r²SCAN": 0.55, "HSE06": 0.55, "DD-PBE0": 0.53, "HISS": 0.54, "HSE06, relaxed": 0.57}, "barrier_eV": {"r²SCAN": 1.09, "HSE06": 1.16, "DD-PBE0": 1.16, "HISS": 1.29, "HSE06, relaxed": 1.15}, "barrier's_range_across_methods": {"eV": 0.2, "percent_of_their_mean": 17}, "zero-point_change_eV": -0.15, "other_saddles_that_slow_it": [{"over_r²SCAN's_highest_eV": {"r²SCAN": -0.19, "HSE06": -0.21, "DD-PBE0": -0.22, "HISS": -0.3}, "imaginary_wavenumber_cm⁻¹": 34, "zero-point_change_eV": -0.01, "prefactor_THz": {"100 °C": 11.0, "250 °C": 11.0, "400 °C": 11.0}}], "rates": {"100 °C": {"prefactor_THz": 2500.0, "log10_of_the_rate_per_second": {"r²SCAN": 0.5, "HSE06": -0.4, "DD-PBE0": -0.4, "HISS": -2.1, "HSE06, relaxed": -0.3}, "range_in_decades": 2.5, "H's_rate_over_D's": 2.8}, "250 °C": {"prefactor_THz": 730.0, "log10_of_the_rate_per_second": {"r²SCAN": 4.1, "HSE06": 3.5, "DD-PBE0": 3.5, "HISS": 2.4, "HSE06, relaxed": 3.5}, "range_in_decades": 1.7, "H's_rate_over_D's": 1.9}, "400 °C": {"prefactor_THz": 390.0, "log10_of_the_rate_per_second": {"r²SCAN": 6.1, "HSE06": 5.6, "DD-PBE0": 5.6, "HISS": 4.8, "HSE06, relaxed": 5.7}, "range_in_decades": 1.2, "H's_rate_over_D's": 1.5}}, "notes": ["Its rates, and H's over D's (in r²SCAN), count the other saddle given too, while the barrier and the prefactor beside them are those of r²SCAN's highest alone. A height over it is from single points at both saddles, as the search left them, with spin tested only at a narrow gap. Relaxed HSE06 takes HSE06's."]}, {"hop": "the proton moves to another O", "saddles_on_the_way": 4, "H_moves_Å": [2.94], "film's_change": {"furthest_move": "Zn by 3.03 Å", "move_over_0.5_Å": "5 Zn, 2 Sn and 3 O", "bonds_broken": "3 Sn–O and 7 Zn–O", "bonds_made": "4 Sn–O and 6 Zn–O"}, "saddle": {"its_unstable_mode_moves_most": "H", "hydrogen": [{"nearest_O_Å": 1.132, "next_O_Å": 1.34, "between_those_O_Å": 2.37, "nearest_O's_metals": "Sn at 2.11 Å (5 O), Sn at 2.20 Å (5 O), Sn at 2.32 Å (6 O)", "Bader_charge_e": 0.61}], "atoms_within_3.5_Å_of_the_moving_H_xyz": "H 0.00 0.00 0.00; O -0.52 0.41 -0.92; O 0.79 0.26 1.05; Sn 1.13 1.88 -0.23; O -1.58 1.29 1.44; Sn -2.51 0.36 0.01; Zn 1.69 -1.38 1.42; Sn -0.82 -0.20 -2.91; O 2.82 0.74 -1.01; Sn -0.07 1.47 2.81; O -2.68 -1.09 -1.32; O 2.35 -2.10 -0.97; O 0.47 2.95 1.38; O 1.10 2.56 -2.10", "imaginary_wavenumber_cm⁻¹": 754}, "end": {"hydrogen_is": "a hydroxyl", "hydrogen": [{"nearest_O_Å": 0.973, "next_O_Å": 2.33, "between_those_O_Å": 2.68, "nearest_O's_metals": "Sn at 2.11 Å (5 O), Sn at 2.36 Å (6 O), Sn at 2.37 Å (5 O)", "Bader_charge_e": 0.6}]}, "end_over_the_start_eV": {"r²SCAN": 1.05, "HSE06": 1.03, "DD-PBE0": 1.02, "HISS": 1.06, "HSE06, relaxed": 1.05}, "barrier_eV": {"r²SCAN": 1.28, "HSE06": 1.29, "DD-PBE0": 1.29, "HISS": 1.4, "HSE06, relaxed": 1.31}, "barrier's_range_across_methods": {"eV": 0.12, "percent_of_their_mean": 9}, "zero-point_change_eV": -0.12, "other_saddles_that_slow_it": [{"over_r²SCAN's_highest_eV": {"r²SCAN": -0.18, "HSE06": -0.03, "DD-PBE0": -0.04, "HISS": 0.03}, "imaginary_wavenumber_cm⁻¹": 651, "zero-point_change_eV": -0.08, "prefactor_THz": {"100 °C": 890.0, "250 °C": 670.0, "400 °C": 610.0}}], "rates": {"100 °C": {"prefactor_THz": 480.0, "log10_of_the_rate_per_second": {"r²SCAN": -2.6, "HSE06": -2.8, "DD-PBE0": -2.8, "HISS": -4.6, "HSE06, relaxed": -3.0}, "range_in_decades": 2.0, "H's_rate_over_D's": 3.5}, "250 °C": {"prefactor_THz": 170.0, "log10_of_the_rate_per_second": {"r²SCAN": 1.9, "HSE06": 1.8, "DD-PBE0": 1.7, "HISS": 0.6, "HSE06, relaxed": 1.6}, "range_in_decades": 1.3, "H's_rate_over_D's": 2.5}, "400 °C": {"prefactor_THz": 100.0, "log10_of_the_rate_per_second": {"r²SCAN": 4.4, "HSE06": 4.3, "DD-PBE0": 4.3, "HISS": 3.4, "HSE06, relaxed": 4.2}, "range_in_decades": 1.0, "H's_rate_over_D's": 2.1}}, "notes": ["Its rates, and H's over D's (in r²SCAN), count the other saddle given too, while the barrier and the prefactor beside them are those of r²SCAN's highest alone. A height over it is from single points at both saddles, as the search left them, with spin tested only at a narrow gap. Relaxed HSE06 takes HSE06's."]}], "notes": ["The search ended while the defect was still finding lower forms, so few of this one's hops were tried."]}, {"charge": "−1", "start": {"hydrogen_is": "H on metal", "hydrogen": [{"nearest_O_Å": 2.185, "its_metals": "Sn at 1.69 Å (4 O)", "Bader_charge_e": -0.29}]}, "search": "22 relaxations at neighbouring places, 14 NEBs and 15 saddles", "ionising": "It can give electrons to the conduction band, as it becomes a hydroxyl. In r²SCAN the lowest such way found has its top 0.19 eV over the start. That is only an upper bound, and has no rate, since the band lies well over its true edge at this k-point. That way is lower than any hop that was found at this charge, so in r²SCAN it would probably ionise first.", "hops": [{"hop": "H moves among the metals", "saddles_on_the_way": 2, "H_moves_Å": [3.59], "film's_change": {"furthest_move": "O by 0.78 Å", "move_over_0.5_Å": "3 O, 1 Zn and 1 Sn", "bonds_broken": "2 Sn–O and 1 Zn–O", "bonds_made": "2 Sn–O"}, "saddle": {"its_unstable_mode_moves_most": "H", "hydrogen": [{"nearest_O_Å": 2.096, "its_metals": "Sn at 1.73 Å (4 O), Zn at 2.24 Å (4 O)", "Bader_charge_e": -0.28}], "atoms_within_3.5_Å_of_the_moving_H_xyz": "H 0.00 0.00 0.00; Sn 0.13 -1.31 1.12; O -1.55 0.05 -1.41; Zn 1.84 -0.03 -1.27; O 1.50 -1.77 -0.40; O -0.83 2.25 0.34; O -0.49 0.07 2.44; Zn 0.12 1.84 2.15; Sn -2.55 1.31 -0.30; O 2.49 1.54 -0.48; Sn -0.85 -0.07 -3.25; O 1.26 -0.25 -3.14; O -1.37 -2.49 1.89", "imaginary_wavenumber_cm⁻¹": 230}, "end": {"hydrogen_is": "H on metal", "hydrogen": [{"nearest_O_Å": 2.546, "its_metals": "Sn at 1.80 Å (4 O), Zn at 1.95 Å (4 O)", "Bader_charge_e": -0.41}]}, "end_over_the_start_eV": {"r²SCAN": -0.24, "HSE06": -0.21, "DD-PBE0": -0.21, "HISS": -0.26, "HSE06, relaxed": -0.21}, "barrier_eV": {"r²SCAN": 0.81, "HSE06": 0.78, "DD-PBE0": 0.79, "HISS": 0.79, "HSE06, relaxed": 0.78}, "barrier's_range_across_methods": {"eV": 0.03, "percent_of_their_mean": 3}, "zero-point_change_eV": -0.01, "rates": {"100 °C": {"prefactor_THz": 11.0, "log10_of_the_rate_per_second": {"r²SCAN": 2.2, "HSE06": 2.5, "DD-PBE0": 2.4, "HISS": 2.3, "HSE06, relaxed": 2.5}, "range_in_decades": 0.4, "H's_rate_over_D's": 1.5}, "250 °C": {"prefactor_THz": 11.0, "log10_of_the_rate_per_second": {"r²SCAN": 5.3, "HSE06": 5.5, "DD-PBE0": 5.5, "HISS": 5.4, "HSE06, relaxed": 5.5}, "range_in_decades": 0.3, "H's_rate_over_D's": 1.4}, "400 °C": {"prefactor_THz": 10.0, "log10_of_the_rate_per_second": {"r²SCAN": 7.0, "HSE06": 7.2, "DD-PBE0": 7.1, "HISS": 7.1, "HSE06, relaxed": 7.2}, "range_in_decades": 0.2, "H's_rate_over_D's": 1.3}}}]}], "note_on_the_runs": "A run of rough relaxations has up to four, with the time of all and the steps of the longest.", "run_times": ["rough r²SCAN relaxations of a search, in our DFT code, 14 runs (153 atoms): 214 to 988 s each on 4 vCPUs (AMD EPYC).", "rough r²SCAN bands, with their saddles and descents, in our DFT code, 66 runs (153 atoms): 164 to 4,095 s each on 4 vCPUs (AMD EPYC, Intel Xeon).", "r²SCAN saddle search and single point, in our DFT code, 5 runs (153 atoms): 175 to 267 s each on 8 vCPUs (AMD EPYC).", "single points in HSE06, DD-PBE0, HISS, with the search for lower states, in our DFT code, 5 runs (153 atoms): 36 to 60 s each on one H100.", "HSE06 saddle search and single point, in our DFT code, 3 runs (153 atoms): 28 to 69 s each on one H100.", "r²SCAN relaxation and single point, in our DFT code, 4 runs (153 atoms): 136 to 464 s each on 8 vCPUs (AMD EPYC, Intel Xeon).", "HSE06 relaxation and single point, in our DFT code, 2 runs (153 atoms): 21 to 32 s each on one H100.", "the whole cell's rough r²SCAN force constants, by finite differences, in our DFT code, 8 runs (153 atoms): 144 to 185 s each on one H100.", "single points in HSE06, DD-PBE0, HISS, with the search for lower states, in our DFT code, 3 runs (153 atoms): 668 to 1,178 s each on 16 vCPUs (AMD EPYC, Intel Xeon).", "HSE06 relaxation and single point, in our DFT code, 2 runs (153 atoms): 544 to 617 s each on 16 vCPUs (Intel Xeon).", "HSE06 saddle search and single point, in our DFT code (153 atoms): 1,072 s on 16 vCPUs (Intel Xeon).", "single points in r²SCAN, HSE06, DD-PBE0, HISS, with the search for lower states, in our DFT code, 5 runs (153 atoms): 39 to 49 s each on one H100."]}